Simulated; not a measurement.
{"formula": "MgRh6Ga5", "space_group": "Immm", "property": "optical response and colour of a metal", "method": {"name": "r²SCAN", "program": "dft", "known_error": "In our tests on 21 metals, its reflectance near 633 nm missed the measured one by 4 percentage points in the median, but by 19 to 28 in copper, TiN and AuAl₂, and in an earlier test by 38 in VN."}, "notes": ["The spectrum is that of independent particles, without local fields or spin–orbit coupling. The free electrons' damping isn't calculated, but taken as 0.1 eV. The transitions between bands are smeared by 0.1 eV, and their lifetimes, which would smooth peaks and dips, are left out.", "A reflectance is a flat surface's at normal incidence, and the colour is that of its mirror reflection in daylight. They and ε are means over polarisations. The film is free-standing and has that mean ε, and the sunlight is AM1.5G. The sphere is far smaller than the wavelength, and a value for a range is a mean over photon energy.", "The lowest plasmon is taken as the first energy at which ε₁ rises through zero with an ε₂ under 2, or under 5 if that zero is sharp. The strongest peak of energy loss can lie far higher. Over 8 eV ε₁ often grazes zero, so the plasmon can be many eV wide, and another zero could have counted. Its energy hasn't been tested against measurement."], "values": {"unscreened_plasma_energy_of_free_electrons_eV": 4.37, "least_unscreened_plasma_energy_over_polarisations_eV": 4.08, "polarisation_of_plasmon_and_onset": "along a", "lowest_plasmon_eV": 19.47, "interband_onset_eV": null, "reflectance_percent": {"450 nm": 47, "550 nm": 47, "633 nm": 47, "650 nm": 47}, "permittivity_at_633_nm": {"ε1": 3.6, "ε2": 16}, "interband_ε2": {"0.5 eV": 21, "0.75 eV": 16, "1 eV": 21, "1.25 eV": 22, "1.5 eV": 20, "2 eV": 16, "3 eV": 13, "5 eV": 5.1}, "colour_CIELAB": {"L*": 74, "a*": -1, "b*": -1, "C*": 1}, "sunlight_absorbed_by_an_opaque_piece_percent": 48, "daylight_through_a_10_nm_film_percent": 27, "width_of_hyperbolic_range_eV": 0.0, "absorption_of_a_small_sphere_in_water_um2_per_um3": {"400 to 700 nm": 15, "700 to 1350 nm": 6.3}, "mean_interband_ε2_from_800_to_2500_nm": 19}, "structure": {"cell": {"a": 4.253, "b": 6.026, "c": 12.75}, "sites": [["Mg", "2a", 0, 0, 0], ["Rh", "4h", 0, 0.2398, 0.5], ["Rh", "8l", 0, 0.255, 0.1703], ["Ga", "2d", 0.5, 0, 0.5], ["Ga", "4i", 0, 0, 0.3318], ["Ga", "4j", 0.5, 0, 0.1605]], "relaxed_in": "r²SCAN", "starting_structure": "a calculated one from the Alexandria database"}, "ground_state": {"method": "r²SCAN", "program": "dft", "energy_above_hull_meV_per_atom": 0, "magnetic_order": "none"}, "notes_on_the_results": {"notes": ["The free electrons' plasma energy is 4.37 eV (4.7 along a, 4.3 along b and 4.1 along c). The plasmon is given for light polarised along a, where the crystal conducts best. That polarisation's ε₁ first rises through zero at 0.92 eV, but with an ε₂ of 21 that is too damped to count as a plasmon. The lowest zero that is sharp, or has little loss, is the plasmon at 19.47 eV.", "Up to 8 eV, the mean ε₂ of the transitions between bands has a local peak of 22 at 1.2 eV. For light polarised along a, the ε₂ of the transitions between bands is already over 1 at 0.3 eV, the lowest energy that is looked at, so no onset is given. A clear window, in which it stays under 1 just above the plasmon, is looked for only where the plasmon lies under 5 eV.", "Between 0.5 and 5 eV, a small sphere of it in water absorbs with its most prominent peak at 4.41 eV, where its cross-section for each volume is 59 μm² per μm³ and ε is −0.16 + 5.9i for the polarisation that absorbs most. The sphere's plasmon needs ε₁ near −3.5 and a small ε₂.", "From 7.66 eV to 8 eV, the highest that is looked at, ε₁ is negative for one polarisation and positive for another, and that is the widest of several such stretches. But to count as hyperbolic it has to be larger in size than ε₂ in both, and no such range is 0.05 eV wide. Within that stretch it comes nearest at 7.99 eV, where ε is −0.11 + 8.0i along a, −0.48 + 8.1i along b and 0.18 + 7.7i along c."]}, "run_times": {"this_property": ["r²SCAN single point with independent-particle optics (12 atoms, 432 k-points, 172 bands, k·p interpolation between the k-points): 4.9 min on 4 vCPUs (AMD EPYC)."]}}